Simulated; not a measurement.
{"formula": "Mg3Pt2Al", "space_group": "Fd-3m", "property": "optical response and colour of a metal", "method": {"name": "r²SCAN", "program": "dft", "known_error": "In our tests on 21 metals, its reflectance near 633 nm missed the measured one by 4 percentage points in the median, but by 19 to 28 in copper, TiN and AuAl₂, and in an earlier test by 38 in VN."}, "notes": ["The spectrum is that of independent particles, without local fields or spin–orbit coupling. The free electrons' damping isn't calculated, but taken as 0.1 eV. The transitions between bands are smeared by 0.1 eV, and their lifetimes, which would smooth peaks and dips, are left out.", "A reflectance is a flat surface's at normal incidence, and the colour is that of its mirror reflection in daylight. They and ε are means over polarisations. The film is free-standing and has that mean ε, and the sunlight is AM1.5G. The sphere is far smaller than the wavelength, and a value for a range is a mean over photon energy. The dip is the lowest clear local minimum from 390 to 750 nm, and its place is only rough.", "The lowest plasmon is taken as the first energy at which ε₁ rises through zero with an ε₂ under 2, or under 5 if that zero is sharp. The strongest peak of energy loss can lie far higher. Over 8 eV ε₁ often grazes zero, so the plasmon can be many eV wide, and another zero could have counted. Its energy hasn't been tested against measurement."], "values": {"unscreened_plasma_energy_of_free_electrons_eV": 4.19, "lowest_plasmon_eV": 14.77, "interband_onset_eV": null, "reflectance_percent": {"450 nm": 53, "550 nm": 58, "633 nm": 59, "650 nm": 59}, "permittivity_at_633_nm": {"ε1": -5.2, "ε2": 20}, "dip_in_reflectance": {"wavelength_nm": 410, "reflectance_percent": 51}, "interband_ε2": {"0.5 eV": 87, "0.75 eV": 41, "1 eV": 26, "1.25 eV": 18, "1.5 eV": 22, "2 eV": 19, "3 eV": 12, "5 eV": 5.4}, "plasmonic_quality_−ε1/ε2_at_633_nm": 0.26, "colour_CIELAB": {"L*": 81, "a*": 0, "b*": 4, "C*": 4}, "sunlight_absorbed_by_an_opaque_piece_percent": 37, "daylight_through_a_10_nm_film_percent": 25, "absorption_of_a_small_sphere_in_water_um2_per_um3": {"400 to 700 nm": 18, "700 to 1350 nm": 6.1}, "mean_interband_ε2_from_800_to_2500_nm": 33}, "structure": {"origin_choice": 2, "cell": {"a": 11.81}, "sites": [["Mg", "48f", 0.4271, 0.125, 0.125], ["Pt", "32e", 0.2154, 0.2154, 0.2154], ["Al", "16c", 0, 0, 0]], "relaxed_in": "r²SCAN", "starting_structure": "a measured one from the Crystallography Open Database"}, "ground_state": {"method": "r²SCAN", "program": "dft", "energy_above_hull_meV_per_atom": 0, "magnetic_order": "none"}, "notes_on_the_results": {"notes": ["The DFT code found the electrons' ground state again for the spectrum, with its own PAW datasets, at the structure that an earlier build had relaxed. The spectrum's ε₁ includes, at each photon energy, the part from the empty bands above those that are summed, and from the atoms' cores where their datasets allow that.", "The mean ε₁ first rises through zero at 8.56 eV, but with an ε₂ of 2.5 that is too damped to count as a plasmon. With such a loss a zero counts only if its width is under a fifth of its energy, and this one's width is 4.47 eV. The lowest zero that is sharp, or has little loss, is the plasmon at 14.77 eV.", "Up to 8 eV, the mean ε₂ of the transitions between bands has a local peak of 6.1 at 4.8 eV. It is already over 1 at 0.3 eV, the lowest energy that is looked at, so no onset is given. A clear window, in which it stays under 1 just above the plasmon, is looked for only where the plasmon lies under 5 eV.", "Between 0.5 and 5 eV, a small sphere of it in water absorbs with its most prominent peak at 4.39 eV, where its cross-section for each volume is 94 μm² per μm³ and ε is −2.4 + 4.7i. The sphere's plasmon needs ε₁ near −3.5 and a small ε₂.", "ε₁ only grazes zero at the plasmon of 14.77 eV, so a small change in ε₁ would remove that crossing. At energies just above the plasmon it stays under 0.03, and it turns negative again at 15.04 eV. Its widest positive stretch after that is from 16.06 eV to the spectrum's end, at 24.00 eV."]}, "run_times": {"this_property": ["r²SCAN single point with independent-particle optics (24 atoms, 6×6×6 k-mesh, 166 empty bands, k·p interpolation between the k-points): 54 s on 16 vCPUs (Intel Xeon)."]}}